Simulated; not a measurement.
{"formula": "Ti2Ag", "space_group": "I4/mmm", "property": "orbital make-up of the electronic states", "method": {"name": "r²SCAN, with Löwdin's projections of the states", "program": "our DFT code", "known_error": "In our tests on 61 crystals, our DFT code and VASP agreed within 0.05 eV on a centre and 1 point on a share nine times in ten, but another choice of orbitals often changes a share by 10 to 60% of itself, and typically moves a centre by 0.1 eV, or by 0.3 for an early metal's d and 0.7 for a metal's p."}, "notes": ["Our DFT code projects the states on free atoms' orbitals, made orthogonal by Löwdin's method, and our own script averages over energy, so counts and shares are approximate.", "A shell's centre is the mean energy of the middle 80% of its filled states, over all its element's atoms, and its marks are the means around their 10% and 90% points. Its count includes its share of the bonds, so a formally empty shell has one too.", "Energies are from the Fermi level, and states are counted down to −12 eV, or −17 for Ti 3d. A shell may have gaps between its marks, so its centre is a mean and needn't be a level. Weight in a distant band can pull a mark far out, and the centre too.", "Densities of states are of both spins, and are converged to about 5%, except beside narrow peaks and in dips. Those at the Fermi level are averaged over about 0.1 eV, so beside a steep edge they take in its tail.", "The rest of the states lies in shells that aren't named, such as most elements' outer s, or in no orbital, as between the atoms. Most metals' empty p shells aren't projected on, so their neighbours' counts and shares take in part of that weight."], "values": {"filled_shells": {"Ti 3d": {"electrons_per_atom": 2.9, "centre_eV": -1.39, "lower_mark_eV": -3.4, "upper_mark_eV": -0.5}, "Ag 4d": {"electrons_per_atom": 9.7, "centre_eV": -5.44, "lower_mark_eV": -6.2, "upper_mark_eV": -4.3}}, "states_at_the_fermi_level_per_eV_per_atom": 0.54, "mean_states_per_eV_per_atom_in_ranges_from_the_fermi_level": {"−1.5 to 0 eV": 1.02, "−0.3 to 0 eV": 0.5, "0 to 0.3 eV": 0.82, "0 to 1.5 eV": 1.48}, "shares_at_the_fermi_level_percent": {"Ti 3d": 76, "Ag 4d": 2, "the rest": 22}, "states_at_the_fermi_level_per_eV_per_atom_of_its_element": {"Ti 3d": 0.61, "Ag 4d": 0.036}}, "structure": {"cell": {"a": 2.936, "c": 11.888}, "sites": [["Ti", "4e", 0, 0, 0.3284], ["Ag", "2a", 0, 0, 0]], "relaxed_in": "r²SCAN", "starting_structure": "a calculated one from the Materials Project"}, "ground_state": {"method": "r²SCAN", "program": "our DFT code", "energy_above_hull_meV_per_atom": 0, "magnetic_order": "none"}, "notes_on_the_results": {"notes": ["Within 1.5 eV of the Fermi level the density of states, per eV and atom and averaged over about 0.1 eV, is highest (2.56) at +1.05 eV. It stays above half of that from +0.83 to +1.43 eV. Within 1.5 eV of the Fermi level it is lowest (0.44) at −0.45 eV."]}, "run_times": {"this_property": ["Our DFT code, r²SCAN single point with density of states (3 atoms, 12×12×12 k-mesh, 23×23×23 k-mesh for the density of states): 21 s on 4 vCPUs (AMD EPYC)."]}}